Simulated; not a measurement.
{"formula": "Ca2Br3Cl", "space_group": "P-3m1", "property": "refractive index and optical absorption", "method": {"name": "r²SCAN+rVV10 by independent particles, moved to HSE06's gap, without excitons, local fields, phonons or spin–orbit coupling", "program": "dft", "known_error": "In our tests on 54 crystals with direct gaps over 1.2 eV, it missed the refractive index measured below the gap by 3% on average, while Abbe numbers were about a quarter too high, and absorption near the edge was often only half the measured."}, "notes": ["Local fields would lower the index and the absorption most for light polarised perpendicular to its layers. In our tests on four layered semiconductors, that index less the one within the layers was 0.2 to 0.6 too high, so a large birefringence may be half the real one, and a small one many times too small or of the wrong sign.", "The onsets rest on HSE06's gap, which is too narrow in such halides, and leave out excitons, which lower a real edge and so take back part of that error. In our tests on five, that gap lay from 1.5 eV under the measured edge of absorption to 0.3 above it.", "The remaining notes are on the crystal's structure and ground state.", "The gap of a halide in r²SCAN+rVV10 is typically 25 to 35% too narrow, by our tests."], "caution": "Some of these results are doubtful; see the notes after them.", "values": {"refractive_index_at_long_wavelengths": 1.73, "electronic_permittivity": 3.01, "refractive_index_at_589_nm": 1.76, "refractive_index_at_589_nm_by_polarisation": {"across c": 1.77, "along c": 1.74}, "birefringence_at_long_wavelengths": 0.032, "birefringence_at_589_nm": 0.034, "abbe_number": 39, "onset_of_direct_absorption_at_1_per_μm_eV": 6.36, "onset_above_band_gap_eV": 0.42, "onset_of_direct_absorption_at_10_per_μm_eV": 6.68, "direct_absorption_at_589_nm_per_μm": 0, "efficiency_of_an_ideal_solar_cell_0.5_μm_thick_by_direct_absorption_percent": 0.0}, "structure": {"cell": {"a": 8.359, "c": 6.191}, "sites": [["Ca", "1a", 0, 0, 0], ["Ca", "3e", 0.5, 0, 0], ["Br", "6i", 0.1664, 0.8336, 0.2561], ["Cl", "2d", "1/3", "2/3", 0.7841]], "relaxed_in": "r²SCAN+rVV10", "starting_structure": "a calculated one from the Alexandria database"}, "ground_state": {"method": "r²SCAN+rVV10", "program": "dft", "energy_above_hull_meV_per_atom": 12, "magnetic_order": "none"}, "notes_on_the_results": {"notes": ["Every transition is moved up by 0.86 eV, which makes the least direct gap 5.95 eV, as in HSE06. That is also its band gap.", "The transition across r²SCAN+rVV10's least direct gap, at Γ, is weak: its Kane energy 2|p|²/m is 0.01 eV, as a mean over polarisations (0.02 across c and 0.00 along c). That is summed over the 2 transitions within about 0.03 eV of the lowest. The first transition at that point whose mean Kane energy is 1 eV or more lies 0.40 eV higher.", "Direct absorption that is under 1 per μm, but can still matter in a thick piece, begins at the least direct gap of 5.95 eV.", "Some polarisation reaches 1 per μm at 6.25 eV, and at 6.44 eV all of them do, a spread of 0.18 eV. By axis, it is first reached at 6.44 eV across c and 6.25 eV along c.", "Up to 13 eV, the mean ε₂, smoothed by 0.1 eV, has a peak of 5.3 at 8.9 eV.", "Spin–orbit coupling, which is left out, narrows the band gap by 0.08 eV, and may move the onsets by as much."]}, "run_times": {"this_property": ["HSE06 single point with band energies (12 atoms, 18 k-points, bands at 2 k-points): 10 s on 16 vCPUs (Intel Xeon).", "r²SCAN+rVV10 single point with independent-particle optics (12 atoms, 60 k-points, 134 bands, k·p interpolation between the k-points): 85 s on 4 vCPUs (Intel Xeon).", "r²SCAN+rVV10 single point with independent-particle optics (12 atoms, 60 k-points, 1 k-point for the optics, 56 empty bands): 26 s on 4 vCPUs (Intel Xeon).", "Together these used 10 vCPU-minutes."]}}